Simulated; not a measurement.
{"formula": "Ag5Cr2F12", "space_group": "C2/m", "property": "Bader charges", "method": {"name": "r²SCAN+U (U = 1 eV on Cr), with Bader's analysis of the density", "program": "our DFT code", "known_error": "In our tests on over 100 crystals, our DFT code's and VASP's mean charges of an element differed by 0.01 e in the median, and by about 0.3 e at most, in perchlorates, where our DFT code's match a calculation with all the electrons."}, "notes": ["Sites are numbered by element in the order of the structure's list, and are given only where an element's atoms differ by 0.05 e or more.", "A Bader charge is not an oxidation state: in a salt it's usually smaller, and in an alloy it also counts how the atoms share the space.", "Our own script averages the atoms' charges, and gives any maximum of the density on a bond between two like atoms of a non-metal or metalloid to those atoms.", "The remaining notes are on the crystal's structure and ground state.", "r²SCAN+U can choose the wrong magnetic order, or give one to a crystal that really has none."], "caution": "The crystal's structure or ground state is in some doubt; see the notes after the results.", "values": {"mean_charges_e": {"Ag": 0.9, "Cr": 2.04, "F": -0.71}, "charges_of_unlike_sites_e": {"Ag1": 1.18, "Ag2": 0.84, "Ag3": 0.82}, "mean_basin_volumes_Å3": {"Ag": 18.5, "Cr": 7.7, "F": 13.6}}, "structure": {"cell": {"a": 12.905, "b": 6.003, "c": 7.413, "beta": 108.7}, "sites": [["Ag", "2a", 0, 0, 0], ["Ag", "4i", 0.3014, 0, 0.6885], ["Ag", "4i", 0.2879, 0, 0.1035], ["Cr", "4h", 0, 0.2507, 0.5], ["F", "4i", -0.005, 0, 0.3326], ["F", "4i", 0.5047, 0, 0.6722], ["F", "8j", 0.131, 0.2361, 0.0569], ["F", "8j", 0.153, 0.2606, 0.5739]], "relaxed_in": "r²SCAN+U (U = 1 eV on Cr)", "starting_structure": "a calculated one from the Alexandria database"}, "ground_state": {"method": "r²SCAN+U", "program": "our DFT code", "energy_above_hull_meV_per_atom": 51, "magnetic_order": "antiferromagnetic"}, "notes_on_the_results": {"notes": ["The remaining notes are on the crystal's structure and ground state.", "The crystal has moments on Ag, which has no U, and in our tests on such compounds the gap in r²SCAN+U was typically a third of HSE06's."]}, "run_times": {"this_property": ["Our DFT code, r²SCAN+U single point with Bader charges (38 atoms, 90 k-points, spin-polarised): 2.6 min on 16 vCPUs (AMD EPYC)."]}}